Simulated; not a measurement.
{"formula": "La8Nb7O22", "space_group": "Ccc2", "property": "relaxed structure and formation energy", "method": {"name": "r²SCAN", "program": "dft", "known_error": "On oxides and halides in our tests, it missed measured formation enthalpies by 0.07 eV per atom and volumes by 1% on average. Its competing phases and elements may have used any of our builds. Put on one zero, their energies agreed within 0.13 meV per atom in nine of ten, but about one magnetic run in fifty ended in another state."}, "notes": ["A learned potential took the relaxation's first steps, and DFT finished it. No distortion of lower symmetry was looked for, except any that an order of spins or orbitals brings, so the crystal may be unstable against one.", "The hull is built from a list of measured and predicted phases of these elements, in the same method. Most of those were relaxed by a learned potential and then loosely by DFT, which in a few left the potential's cell as it was.", "In our tests the cohesive energies of 22 transition metals missed by 0.4 eV per atom on average, and a compound carries its elements' errors in proportion.", "The states at the Fermi level are averaged over about 0.1 eV.", "A label such as La1 counts that element's sites, in the structure's order.", "The formation energy is relative to double hcp La, bcc Nb and O₂ molecules.", "Our list of phases has no other structure of this formula, so none was compared."], "values": {"formation_energy_eV_per_atom": -3.248, "energy_above_hull_meV_per_atom": 1, "cohesive_energy_eV_per_atom": 7.0, "band_gap_eV": 0.0, "states_at_fermi_level_per_eV_per_atom": 0.04, "unenhanced_sommerfeld_coefficient_mJ_per_K2_per_mol_of_atoms": 0.08, "density_g_per_cm3": 7.1, "volume_Å3_per_atom": 13.36, "magnetic_order": "none", "dimensions_of_bonding": 3, "is_polar": true, "nearest_neighbours_Å": {"Nb–O": 2.1, "La–O": 2.39}, "neighbours": {"La1 and La4": "8 O at 2.39 to 2.88 Å", "La2 and La3": "8 O (7 at 2.39 to 2.62 and 1 at 3.08 to 3.13 Å) [1 more O at 3.36 to 3.41 Å]", "Nb1, Nb2, Nb3 and Nb4": "6 O at 2.10 to 2.15 Å and 6 Nb at 2.88 to 2.92 Å [NbO₆ trigonal prism]", "O1, O2, O3 and O4": "5 La at 2.39 to 2.65 Å", "O5 and O6": "3 Nb at 2.11 to 2.15 Å and 2 La at 2.57 to 2.84 Å", "O7, O8 and O10": "3 Nb at 2.10 to 2.14 Å and 2 La (1 at 2.49 to 2.55 and 1 at 2.88 to 3.13 Å)", "O9 and O11": "3 Nb at 2.11 to 2.12 Å and 1 La at 2.45 to 2.46 Å"}, "shortest_distances_of_other_pairs_Å": {"La–Nb": 3.43, "La–La": 3.5}, "lowest_mixture_of_other_formulas": [{"formula": "La3NbO7", "space_group": "Pnma", "share_of_atoms": 0.703, "formation_energy_eV_per_atom": -3.578, "structure_is_from": "the Materials Project"}, {"formula": "LaNb3O6", "space_group": "P-62m", "share_of_atoms": 0.246, "formation_energy_eV_per_atom": -2.992, "structure_is_from": "our own calculations"}, {"formula": "Nb", "share_of_atoms": 0.052}], "energy_above_that_mixture_meV_per_atom": 1}, "structure": {"cell": {"a": 19.369, "b": 20.21, "c": 5.052}, "sites": [["La", "8d", 0.0761, 0.1874, 0], ["La", "8d", 0.0761, 0.4375, 0.0065], ["La", "8d", 0.0765, 0.0622, 0.5155], ["La", "8d", 0.0769, 0.3127, 0.5213], ["Nb", "4c", 0.25, 0.25, 0.4211], ["Nb", "8d", 0.2486, 0.0361, 0.9208], ["Nb", "8d", 0.2483, 0.3212, 0.9207], ["Nb", "8d", 0.2493, 0.3931, 0.421], ["O", "8d", 0.047, 0.0627, 0.0092], ["O", "8d", 0.0468, 0.3125, 0.0088], ["O", "8d", 0.0474, 0.1873, 0.51], ["O", "8d", 0.0472, 0.4378, 0.5097], ["O", "8d", 0.1812, 0.2493, 0.7543], ["O", "8d", 0.1812, 0.3923, 0.7552], ["O", "8d", 0.1819, 0.0348, 0.2556], ["O", "8d", 0.1821, 0.1089, 0.7526], ["O", "8d", 0.1826, 0.3218, 0.2559], ["O", "8d", 0.1836, 0.4661, 0.2506], ["O", "8d", 0.1846, 0.1779, 0.2494]], "relaxed_in": "r²SCAN", "before_relaxation": {"source": "a guess, made by putting other elements into another crystal's structure, and relaxing or resizing it with learned potentials", "space_group": "Ccc2", "cell": {"a": 19.242, "b": 20.18, "c": 5.055}, "sites": [["La", "8d", 0.0772, 0.1872, 0], ["La", "8d", 0.0777, 0.4372, 0.0094], ["La", "8d", 0.0785, 0.0616, 0.5185], ["La", "8d", 0.0789, 0.3132, 0.5256], ["Nb", "4c", 0.25, 0.25, 0.4175], ["Nb", "8d", 0.2484, 0.0361, 0.9172], ["Nb", "8d", 0.2479, 0.3212, 0.917], ["Nb", "8d", 0.2489, 0.3932, 0.4175], ["O", "8d", 0.0464, 0.0629, 0.0096], ["O", "8d", 0.0459, 0.3126, 0.0085], ["O", "8d", 0.0472, 0.1869, 0.5159], ["O", "8d", 0.047, 0.4383, 0.514], ["O", "8d", 0.1798, 0.2492, 0.7516], ["O", "8d", 0.1797, 0.3921, 0.7508], ["O", "8d", 0.1808, 0.0346, 0.2502], ["O", "8d", 0.1811, 0.1092, 0.7512], ["O", "8d", 0.1815, 0.3219, 0.2506], ["O", "8d", 0.1826, 0.4664, 0.2499], ["O", "8d", 0.1839, 0.1777, 0.2485]]}}, "notes_on_the_results": {"notes": ["Through its 8 O, each La shares faces with 2 to 3 La and 0 to 1 Nb, edges with 5 to 6 La and 0 to 3 Nb, and corners with 4 La and 3 to 6 Nb. Through its 6 O, each Nb shares a face with 0 to 1 La, edges with 1 to 2 La and 6 Nb, and corners with 4 to 6 La.", "The relaxed crystal is itself among the listed phases, one built by analogy with a form of La₈Nb₇S₂₂.", "No lower state came from starting with parallel or opposed spins."]}, "run_times": {"relaxation_and_ground_state": ["The learned potential PET-MAD, first guess at the structure, which DFT may not use (74 atoms): 18 s on 4 vCPUs (AMD EPYC).", "r²SCAN single point, 15 runs: from 24 s (74 atoms, 24 k-points, light settings) to 2.3 min (74 atoms, 24 k-points, spin-polarised, light settings) on 16 vCPUs (AMD EPYC), summing to 17 min.", "r²SCAN relaxation (74 atoms, 40 k-points, 6 steps): 1.9 min on 16 vCPUs (AMD EPYC).", "r²SCAN single point with band energies (74 atoms, 56 k-points, bands at 63 k-points): 2.9 min on 16 vCPUs (AMD EPYC).", "Together these used 5.7 vCPU-hours."]}}